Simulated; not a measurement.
{"formula": "TiV2Ga2", "space_group": "P4/mbm", "property": "plasma frequency and Fermi velocity", "method": {"name": "r²SCAN", "program": "The DFT code and BoltzTraP2 26.3.1", "known_error": "In our tests on 28 metals, its plasma frequencies missed the measured ones by 13% in the median and were mostly too high, most of all in the magnets Fe and FeSn, at 1.7 and 2.6 times the measured."}, "notes": ["BoltzTraP2 interpolated the bands from 98 irreducible k-points. The sums over the Fermi surface are at 300 K, without spin–orbit coupling. The plasma frequency is Drude's, unscreened. All electrons are taken to have one mean free path λ, which isn't calculated. Correlations that make electrons heavier are left out.", "These are the figures of the magnetic order that is given, and can change much with that order.", "The remaining notes are on the crystal's structure and ground state.", "r²SCAN can give a metal moments that are too large, or that the real one lacks, and can choose the wrong order."], "caution": "The crystal's structure or ground state is in some doubt; see the notes after the results.", "values": {"plasma_frequency_eV": 2.68, "rms_fermi_velocity_1e5_m_per_s": 3.0, "resistivity_times_mean_free_path_1e-16_ohm_m2": 21.0, "lowest_plasma_frequency_eV": 1.86, "highest_plasma_frequency_eV": 3.83, "resistivity_times_mean_free_path_along_best_axis_1e-16_ohm_m2": 10.6, "resistivity_times_mean_free_path_along_worst_axis_1e-16_ohm_m2": 41.7}, "structure": {"cell": {"a": 6.797, "c": 3.268}, "sites": [["Ti", "2a", 0, 0, 0], ["V", "4h", 0.1733, 0.6733, 0.5], ["Ga", "4g", 0.372, 0.872, 0]], "relaxed_in": "r²SCAN", "starting_structure": "a calculated one from the Alexandria database"}, "ground_state": {"method": "r²SCAN", "program": "dft", "energy_above_hull_meV_per_atom": 99, "magnetic_order": "antiferromagnetic"}, "notes_on_the_results": {"notes": ["The plasma frequency is 1.86 eV in the ab plane and 3.83 along c, with a root mean square of 2.68. On their own k-mesh, these sums have 0.46 states per eV and atom at the Fermi level.", "The resistivity times λ is 41.7 × 10⁻¹⁶ Ω m² in the ab plane and 10.6 along c, with a harmonic mean of 21.0.", "The remaining notes are on the crystal's structure and ground state.", "In its magnetic order, a distortion shifts atoms by up to 0.02 Å, which is averaged out in the structure that is given."]}, "run_times": {"this_property": ["r²SCAN single point with band energies, 3 runs (20 atoms, 288 k-points, spin-polarised): from 49 s (bands at 44 k-points) to 2.3 min (bands at 320 k-points) on 16 vCPUs (Intel Xeon), summing to 4.5 min.", "BoltzTraP2, band interpolation and Boltzmann transport, 2 runs (20 atoms): 5 s (26 bands, 44 irreducible k-points) and 5 s (30 bands, 98 irreducible k-points) on 4 vCPUs (AMD EPYC).", "Together these used 73 vCPU-minutes."]}}